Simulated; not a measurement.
{"formula": "BaAlSbSe4", "space_group": "P2_1/m", "property": "Bader charges", "method": {"name": "r²SCAN+rVV10, with Bader's analysis of the density", "program": "our DFT code", "known_error": "In our tests on over 100 crystals, our DFT code's and VASP's mean charges of an element differed by 0.01 e in the median, and by about 0.3 e at most, in perchlorates, where our DFT code's match a calculation with all the electrons."}, "notes": ["Sites are numbered by element in the order of the structure's list, and are given only where an element's atoms differ by 0.05 e or more.", "A Bader charge is not an oxidation state: in a salt it's usually smaller, and in an alloy it also counts how the atoms share the space.", "Our own script averages the atoms' charges, and gives any maximum of the density on a bond between two like atoms of a non-metal or metalloid to those atoms.", "The values leave out spin–orbit coupling.", "The remaining notes are on the crystal's structure and ground state.", "The gap in r²SCAN+rVV10 is typically 20 to 30% too narrow, by our tests."], "values": {"mean_charges_e": {"Ba": 1.51, "Al": 2.24, "Sb": 1.07, "Se": -1.2}, "charges_of_unlike_sites_e": {"Se1": -1.43, "Se2": -1.1, "Se3": -1.14}, "mean_basin_volumes_Å3": {"Ba": 28.4, "Al": 5.8, "Sb": 24.9, "Se": 36.8}}, "structure": {"cell": {"a": 6.929, "b": 7.043, "c": 8.891, "beta": 107.9}, "sites": [["Ba", "2e", 0.2433, 0.25, 0.4501], ["Al", "2e", 0.7471, 0.25, 0.817], ["Sb", "2e", 0.281, 0.25, 0.011], ["Se", "2e", 0.8963, 0.25, 0.6174], ["Se", "2e", 0.9446, 0.25, 0.09], ["Se", "4f", 0.4884, 0.0078, 0.2257]], "relaxed_in": "r²SCAN+rVV10", "starting_structure": "a calculated one from the Alexandria database"}, "ground_state": {"method": "r²SCAN+rVV10", "program": "our DFT code", "energy_above_hull_meV_per_atom": 97, "magnetic_order": "none"}, "run_times": {"this_property": ["Our DFT code, r²SCAN+rVV10 single point with Bader charges (14 atoms, 96 k-points): 19 s on 16 vCPUs (AMD EPYC)."]}}